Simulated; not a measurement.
{"formula": "BaLaNiS3", "space_group": "Cmcm", "property": "refractive index and optical absorption", "method": {"name": "r²SCAN+rVV10 by independent particles, moved to HSE06's gap, without excitons, local fields, phonons or spin–orbit coupling", "program": "dft", "known_error": "We have no test on magnets, and in our tests on 54 other crystals with direct gaps over 1.2 eV, it missed the refractive index measured below the gap by 3% on average."}, "notes": ["HSE06 can open a false gap in a magnetic chalcogenide, pnictide or intermetallic compound of V, Cr, Fe, Co or Ni that is really a metal, or make a real gap far too wide: in one of our tests three times the measured one.", "The onsets share the error of HSE06's gap. In our tests on 44 magnetic insulators of 3d metals, HSE06 missed the measured gap, mostly an edge of absorption, by 0.7 eV on average, and was usually too wide.", "The remaining notes are on the crystal's structure and ground state.", "r²SCAN's large moments can open a gap in a chalcogenide or pnictide of Fe, Co or Ni that is really a metal, as FeSe is, though a real gap may also be over twice as wide.", "r²SCAN+rVV10 can choose the wrong magnetic order, or give one to a crystal that really has none."], "caution": "Some of these results are doubtful; see the notes after them.", "values": {"refractive_index_at_long_wavelengths": 2.51, "electronic_permittivity": 6.3, "refractive_index_at_589_nm": 2.51, "refractive_index_at_589_nm_by_polarisation": {"along a": 2.52, "along b": 2.43, "along c": 2.62}, "birefringence_at_long_wavelengths": 0.145, "birefringence_at_589_nm": 0.223, "abbe_number": null, "onset_of_direct_absorption_at_1_per_μm_eV": 1.8, "onset_above_band_gap_eV": 0.24, "onset_of_direct_absorption_at_10_per_μm_eV": 1.95, "direct_absorption_at_589_nm_per_μm": 13, "efficiency_of_an_ideal_solar_cell_0.5_μm_thick_by_direct_absorption_percent": 22.7}, "structure": {"cell": {"a": 4.161, "b": 12.903, "c": 10.945}, "sites": [["Ba", "4c", 0, 0.2592, 0.25], ["La", "4a", 0, 0, 0], ["Ni", "4c", 0, 0.5358, 0.25], ["S", "4c", 0, 0.9452, 0.25], ["S", "8f", 0, 0.3611, 0.5766]], "relaxed_in": "r²SCAN+rVV10", "starting_structure": "a calculated one from the Alexandria database"}, "ground_state": {"method": "r²SCAN+rVV10", "program": "dft", "energy_above_hull_meV_per_atom": 60, "magnetic_order": "antiferromagnetic"}, "notes_on_the_results": {"notes": ["Every transition is moved up by 1.20 eV, which makes the least direct gap 1.72 eV, as in HSE06. The band gap in HSE06 is 1.56 eV, and without phonons nothing is absorbed between the two.", "The transition across r²SCAN+rVV10's least direct gap is forbidden or nearly so: its Kane energy 2|p|²/m is under 0.01 eV. The first transition at that point whose mean Kane energy is 1 eV or more lies 1.78 eV higher.", "The polarisations' onsets lie close together: their spread, from where one reaches 1 per μm to where all do, is 0.07 eV.", "Up to 9 eV, the mean ε₂, smoothed by 0.1 eV, has 5 peaks, of which the lowest in energy and the most prominent are 2.8 at 2.0 eV, 6.2 at 4.6 eV, 7.3 at 6.9 eV and 7.2 at 8.4 eV.", "Light of 589 nm lies above the direct gap, so the index there is the real part of a complex one, which we haven't tested and which can change fast with the wavelength. The mean index doesn't rise from 656 nm to 486, where it is 3.05 and 2.61, so it has no Abbe number.", "Sunlight (AM1.5G) offers 26.9 mA/cm² above the band gap of 1.56 eV, of which a film 500 nm thick on a mirror, with no reflection at its front, absorbs 19.7 by direct transitions. With only the radiative loss of a perfect absorber with that gap, a film's efficiency would be 22.7%. That is as uncertain as the absorption near the edge.", "The shift exceeds the gap that it corrects, so the strength of the absorption near the edge is uncertain. Where that absorption is strong, the index is uncertain too, even at long wavelengths. In a magnet one shift for all transitions is crude, and those within an ion's own shell, which colour many such crystals, are missing. Its magnetic order, with its orbitals, has less symmetry than the given structure, and so adds to any difference between polarisations. Domains, or warmth, would average that part out. r²SCAN+rVV10 misplaces the f levels of La, so the transitions from or to them are unreliable.", "The order of its spins splits polarisations that the given structure makes alike, so the spread of the onsets is unsure, and the birefringence may owe something to that order."]}, "run_times": {"this_property": ["HSE06 single point with band energies (24 atoms, 18 k-points, bands at 8 k-points, spin-polarised): 67 s on 32 vCPUs (AMD EPYC).", "r²SCAN+rVV10 single point with independent-particle optics (24 atoms, 90 k-points, 310 bands, k·p interpolation between the k-points, spin-polarised): 5.5 min on 16 vCPUs (AMD EPYC).", "r²SCAN+rVV10 single point with independent-particle optics (24 atoms, 90 k-points, 1 k-point for the optics, 124 empty bands, spin-polarised): 1.9 min on 16 vCPUs (AMD EPYC).", "Together these used 2.6 vCPU-hours."]}}